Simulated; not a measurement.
{"formula": "LaMg3In2", "space_group": "Immm", "property": "relaxed structure and formation energy", "method": {"name": "r²SCAN", "program": "dft", "known_error": "On alloys and other crystals with few anions or none in our tests, it missed measured formation enthalpies by 0.05 eV per atom and volumes by 1.5% on average. Its competing phases and elements may have used any of our builds. Put on one zero, their energies agreed within 0.13 meV per atom in nine of ten, but about one magnetic run in fifty ended in another state."}, "notes": ["A learned potential took the relaxation's first steps, and DFT finished it. No distortion of lower symmetry was looked for, except any that an order of spins or orbitals brings, so the crystal may be unstable against one.", "The hull is built from a list of measured and predicted phases of these elements, in the same method. Most of those were relaxed by a learned potential and then loosely by DFT, which in a few left the potential's cell as it was.", "The states at the Fermi level are averaged over about 0.1 eV.", "A label such as Mg1 counts that element's sites, in the structure's order.", "The formation energy is relative to double hcp La, hcp Mg and tetragonal In."], "structure": {"cell": {"a": 4.828, "b": 8.718, "c": 15.014}, "sites": [["La", "4i", 0, 0, 0.1314], ["Mg", "4g", 0, 0.3354, 0], ["Mg", "8l", 0, 0.1963, 0.33], ["In", "4h", 0, 0.3403, 0.5], ["In", "4j", 0.5, 0, 0.3044]], "relaxed_in": "r²SCAN", "before_relaxation": {"source": "a calculated one from the Alexandria database", "space_group": "Immm", "cell": {"a": 4.848, "b": 8.75, "c": 15.034}, "sites": [["La", "4i", 0, 0, 0.131], ["Mg", "4g", 0, 0.3365, 0], ["Mg", "8l", 0, 0.1982, 0.3288], ["In", "4h", 0, 0.3393, 0.5], ["In", "4j", 0.5, 0, 0.3028]]}}, "values": {"formation_energy_eV_per_atom": -0.341, "energy_above_hull_meV_per_atom": 42, "cohesive_energy_eV_per_atom": 2.65, "band_gap_eV": 0.0, "states_at_fermi_level_per_eV_per_atom": 0.22, "unenhanced_sommerfeld_coefficient_mJ_per_K2_per_mol_of_atoms": 0.52, "density_g_per_cm3": 4.64, "volume_Å3_per_atom": 26.33, "magnetic_order": "none", "dimensions_of_bonding": 3, "is_polar": false, "nearest_neighbours_Å": {"In–In": 2.79, "Mg–In": 2.84, "La–In": 3.41}, "neighbours": {"La": "6 In (4 at 3.41 and 2 at 3.55 Å), 8 Mg (2 at 3.44, 2 at 3.53 and 4 at 3.63 Å) and 1 La at 3.95 Å", "Mg1": "4 In (2 at 2.86 and 2 at 3.27 Å), 5 Mg (1 at 2.87 and 4 at 3.52 Å) and 2 La at 3.53 Å", "Mg2": "4 In (1 at 2.84, 2 at 2.98 and 1 at 3.33 Å), 5 Mg (1 at 3.42, 2 at 3.52 and 2 at 3.53 Å) and 3 La (1 at 3.44 and 2 at 3.63 Å)", "In1": "1 In at 2.79 Å, 4 Mg (2 at 2.84 and 2 at 2.86 Å) and 4 La at 3.41 Å", "In2": "8 Mg (4 at 2.98, 2 at 3.27 and 2 at 3.33 Å) and 2 La at 3.55 Å"}, "lowest_mixture_of_other_formulas": [{"formula": "LaMg2In2", "space_group": "I4/mmm", "share_of_atoms": 0.833, "formation_energy_eV_per_atom": -0.46, "structure_is_from": "OQMD"}, {"formula": "Mg", "share_of_atoms": 0.167}], "energy_above_that_mixture_meV_per_atom": 42}, "notes_on_the_results": {"notes": ["Another structure of this formula, one from Alexandria in space group C2/m, lies 15 meV per atom below the crystal. That structure has a formation energy of −0.356 eV per atom and 25.6 Å³ per atom, and is listed with 12 atoms in its primitive cell. On its own mesh of k-points, that structure's gap is zero in r²SCAN.", "No lower state came from starting with parallel or opposed spins.", "Its electrons could fill whole bands, but these overlap the next by at least 0.72 eV."]}, "run_times": {"relaxation_and_ground_state": ["The learned potential PET-MAD, first guess at the structure, which DFT may not use (12 atoms): 18 s on 4 vCPUs (AMD EPYC).", "r²SCAN single point, 6 runs (12 atoms): from 13 s (120 k-points, light settings) to 49 s (120 k-points, spin-polarised, light settings) on 4 vCPUs (Intel Xeon), summing to 3.0 min.", "r²SCAN single point, 5 runs: from 9 s (24 atoms, 60 k-points, spin-polarised, light settings) to 29 s (24 atoms, 64 k-points, spin-polarised, light settings) on 16 vCPUs, summing to 78 s.", "r²SCAN relaxation (12 atoms, 135 k-points, 6 steps): 18 s on 16 vCPUs (Intel Xeon).", "r²SCAN single point with band energies (12 atoms, 135 k-points, bands at 135 k-points): 21 s on 16 vCPUs (Intel Xeon).", "Together these used 44 vCPU-minutes."]}}